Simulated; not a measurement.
{"formula": "Cs2ThI2Br4", "space_group": "I4/mmm", "property": "electric field gradients and quadrupole couplings", "method": {"name": "r²SCAN+rVV10", "program": "dft", "known_error": "In our tests on 74 crystals, 83 quadrupole couplings of various elements lay typically 10% from the measured ones, and within 25% four times in five, though small ones can be far off."}, "notes": ["The gradients are for atoms at rest. Vzz is the tensor's principal value of largest size. A coupling is the size of eQVzz/h, for the isotope's tabulated quadrupole moment Q (Stone, IAEA, INDC(NDS)-0833, 2021).", "Spin–orbit coupling is left out, which can move the gradients at and beside Th and I. In our tests it moved some heavy elements' by next to nothing, and Bi's in Bi₂Se₃ by over half.", "We haven't compared a gradient at Th with measurement, so the known error doesn't cover it.", "The remaining notes are on the crystal's structure and ground state.", "The gap of a halide in r²SCAN+rVV10 is typically 25 to 35% too narrow, by our tests.", "With spin–orbit coupling a gap in r²SCAN+rVV10 is usually too narrow, so it needn't be nearer the real one than the gap without."], "values": {"sites": {"Cs": {"Vzz_1e21_V_per_m2": 1.36, "asymmetry": 0.0, "isotope": "133Cs", "quadrupole_coupling_size_MHz": 0.113, "highest_NQR_line_MHz": 0.024}, "Th": {"Vzz_1e21_V_per_m2": 13.7, "asymmetry": 0.0, "isotope": "229Th", "quadrupole_coupling_size_MHz": 1030, "highest_NQR_line_MHz": 309}, "I": {"Vzz_1e21_V_per_m2": 5.66, "asymmetry": 0.0, "isotope": "127I", "quadrupole_coupling_size_MHz": 94.1, "highest_NQR_line_MHz": 28.2}, "Br": {"Vzz_1e21_V_per_m2": 2.08, "asymmetry": 0.38, "Vzz_axis": "at right angles to c (towards a neighbouring Th)", "isotope": "79Br", "quadrupole_coupling_size_MHz": 15.5, "highest_NQR_line_MHz": 7.94}}}, "structure": {"cell": {"a": 8.015, "c": 11.608}, "sites": [["Cs", "4d", 0, 0.5, 0.25], ["Th", "2a", 0, 0, 0], ["I", "4e", 0, 0, 0.2648], ["Br", "8h", 0.2491, 0.2491, 0]], "relaxed_in": "r²SCAN+rVV10", "starting_structure": "a calculated one from the Alexandria database"}, "ground_state": {"method": "r²SCAN+rVV10", "program": "dft", "energy_above_hull_meV_per_atom": 7, "magnetic_order": "none"}, "notes_on_the_results": {"notes": ["By Löwdin's projections, Br's p orbital along the axis of Vzz holds 1.73 electrons, and the two across it 1.81 each on average. These counts move charge from anions to cations, so they compare only between sites with like neighbours, and to about 0.03 electron. In our tests an imbalance of under 0.2 electron followed the gradient poorly."]}, "run_times": {"this_property": ["r²SCAN+rVV10 single point with electric field gradients (9 atoms, 5×5×5 k-mesh): 17 s on 4 vCPUs (AMD EPYC).", "r²SCAN+rVV10 single point (9 atoms, 5×5×5 k-mesh): 22 s on 4 vCPUs (AMD EPYC).", "Together these used 2.6 vCPU-minutes."]}}